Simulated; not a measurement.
{"formula": "AgIn2PSe2", "space_group": "I-4m2", "property": "point defect", "of": {"defect": "Se on P's site"}, "method": {"name": "HSE06 supercell at one k-point, with the atoms held where r²SCAN+rVV10 left them after a search in PBEsol, and corrected for its size", "program": "VASP 6.6.1, with our DFT code for the band gap and the permittivities, and pydefect 0.10.1 for the correction", "known_error": "This sort of defect wasn't checked systematically, but donors' levels deeper than 0.1 eV were 0.3 eV from measured ones on average, and anion vacancies' 0.5 eV."}, "notes": ["Only the nearest neighbours are listed, so longer bonds may be left out.", "A shallow level's depth isn't the hybrid's own, since the model takes its mass and permittivity from the study in r²SCAN.", "The remaining notes are on the crystal's structure and ground state.", "r²SCAN+rVV10 puts Cu's and Ag's filled d levels too high, so such a compound's gap is typically 0.6 to 1.1 eV too narrow, and can close."], "caution": "Some of these results are doubtful; see the notes after them.", "values": {"host_band_gap_eV": 0.86, "stable_charges": [1, 0], "transition_levels": [{"charges": "+1/0", "above_valence_band_eV": 0.85, "below_conduction_band_eV": 0.01, "kind": "shallow donor"}]}, "structure": {"cell": {"a": 4.18, "c": 18.456}, "sites": [["Ag", "2a", 0, 0, 0], ["In", "4e", 0, 0, 0.3289], ["P", "2c", 0, 0.5, 0.25], ["Se", "4f", 0, 0.5, 0.5865]], "relaxed_in": "r²SCAN+rVV10", "starting_structure": "a calculated one, made by putting other elements into a structure from the Materials Project or the Crystallography Open Database and relaxing it with the learned potential PET-OMat"}, "ground_state": {"method": "r²SCAN+rVV10", "program": "our DFT code", "energy_above_hull_meV_per_atom": 16, "magnetic_order": "none"}, "notes_on_the_results": {"notes": ["Charges from +1 to −1 were calculated, in a supercell of 54 atoms whose images lie 12.5 Å apart. There, at one mean-value k-point, away from Γ, VASP relaxed ten defect structures with PBEsol, and then, with r²SCAN+rVV10, the best at each charge that the defect held. A relaxation stops, often at its first step in the second functional, once it is predicted to gain under 4 meV more in the first or 8 meV in the second, and that gain is counted. One that runs out of steps may have up to 50 meV left. The size correction (after Kumagai and Oba) uses a static permittivity of 10.1 to 11.3 by axis, from our DFT code's perturbation theory with r²SCAN. That functional gives this crystal a direct gap of only 0.37 eV, so the permittivity is a rough one, from a coarse k-mesh that avoids the points of high symmetry.", "VASP then ran HSE06 on two of the defect's structures and on the perfect cell, with the atoms held. Those are the states that were stable in r²SCAN or might become so, and the hybrid hasn't tested any other charge. The valence-band top is the perfect cell's highest level, moved by r²SCAN's step from its k-point to the true top, and the gap of 0.9 eV is HSE06's by our DFT code.", "As the Fermi level rises through the gap, the defect's charge goes from +1 to 0. (+1/0) is shallow: no deeper state of its electron was found, and a hydrogen-like model with a calculated band mass of 0.088 free-electron masses binds it by roughly 0.01 eV. No negative state was found to be stable in the gap.", "Counting from the valence-band top, the study from r²SCAN+rVV10's energies, in the same gap, has (+1/0) shallow, about 0.01 eV from the conduction-band bottom by a hydrogen-like model.", "At a charge of +1, it has 4 In at 2.71 Å, where P had 4 In at 2.55 Å.", "At a charge of −1 the extra electrons spread widely from each of the search's usual starting structures that settled in PBEsol, whose conduction band lies too low. So three distorted starting structures were relaxed again at a k-point where that band lies 0.72 eV higher. The lowest structure that kept those electrons localised was relaxed in r²SCAN+rVV10 at the usual k-point, and kept them there too."]}, "run_times": {"this_property": ["Our DFT code, r²SCAN single point, 2 runs (6 atoms): 8 s (64 k-points) and 12 s (243 k-points) on 4 vCPUs (AMD EPYC).", "Our DFT code, r²SCAN single point with band energies, 4 runs (6 atoms): from 8 s (147 k-points, bands at 4 k-points) to 20 s (144 k-points, bands at 92 k-points) on 4 vCPUs (AMD EPYC), summing to 49 s.", "Our DFT code, HSE06 single point, 2 runs (6 atoms, 147 k-points): 35 to 42 s each on 16 vCPUs (AMD EPYC).", "Our DFT code, r²SCAN DFPT permittivity and Born charges with their ground state (6 atoms, 64 k-points): 3.1 min on 4 vCPUs (AMD EPYC).", "Our DFT code, r²SCAN DFPT Γ-point phonons with their ground state (6 atoms, 64 k-points): 12 min on 4 vCPUs (AMD EPYC).", "pydefect, finite-size charge corrections, 12 runs: 2 to 4 s each on 4 vCPUs, summing to 30 s.", "Its runs, timed or not, include those on the perfect crystal, and the semilocal search for the defect's structures."]}}